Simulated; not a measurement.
{"formula": "ZrCoRhSi2", "space_group": "I-4m2", "property": "magnetic ground state among collinear orders", "method": {"name": "r²SCAN", "program": "dft", "known_error": "On metals of V to Ni other than oxides and halides in our tests, it told rightly whether a magnet has a net moment or is an antiferromagnet in 82 of 96, made strong magnets' net moments 14% too large on average, and gave moments to 13 of 22 that have no magnetic order. Its competing phases and elements may have used any of our builds. Put on one zero, their energies agreed within 0.13 meV per atom in nine of ten, but about one magnetic run in fifty ended in another state."}, "notes": ["The moments are spins alone, and a site's is that within a sphere whose radius is about 0.4 of its atom's shortest bond.", "r²SCAN puts the magnetic metals Cr, Fe and Co too low in energy beside many of their compounds, so one that has been made can seem unstable, most of all where that element is among its competing phases.", "Plain r²SCAN's moments in the antiferromagnetic metals that we tested were about right where the measured ones are large, but 1 to 2 μB too high where those are about 2 μB or less. Plain r²SCAN also gives moments, small or large, to many metals that have no magnetic order."], "caution": "Some of these results are doubtful; see the notes after them.", "structure": {"cell": {"a": 3.822, "c": 9.825}, "sites": [["Zr", "2a", 0, 0, 0], ["Co", "2c", 0, 0.5, 0.25], ["Rh", "2d", 0, 0.5, 0.75], ["Si", "4e", 0, 0, 0.3813]], "relaxed_in": "r²SCAN", "starting_structure": "a calculated one from the Open Quantum Materials Database"}, "values": {"magnetic_order": "antiferromagnetic", "kind_of_order_is_decided_in_this_method": true, "net_moment_μB_per_formula_unit": 0.0, "site_moments_μB": {"Co": [0.61, -0.61]}, "list_of_orders": [{"order": "the ground state's order (spins opposed in half of the Co–Co pairs at 3.81 Å)", "energy_meV_per_magnetic_atom": -6.0}, {"order": "no moments", "energy_meV_per_magnetic_atom": 0}]}, "ground_state": {"method": "r²SCAN", "program": "dft", "energy_above_hull_meV_per_atom": 20}, "notes_on_the_results": {"notes": ["By their coarse meshes of k-points, the list's energies can be several meV off.", "Spins are opposed in half of the Co–Co pairs at 3.82 Å and in all at 5.41 Å. The spins form alternating (101) layers, 3.6 Å apart. Only some starts reach its moments, and DFT often gives such a metal moments that the real one lacks, so this one's may not be real.", "This is the lowest state found from seven collinear starts. The list's distances and energies, per Co, are from rougher runs with fewer k-points, on the structure relaxed from parallel spins. With the two compared states relaxed and with the full k-points, this state lies 4.4 meV per Co below the state without moments."]}}